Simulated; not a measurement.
{"formula": "Ta2CoB2", "space_group": "P4/mbm", "property": "a calculation that gave no result", "of": {"calculation": "magnetocrystalline anisotropy", "settings": {"functional": "r2SCAN", "self-consistent": false}}, "method": {"name": "magnetocrystalline anisotropy, for the crystal as relaxed in r²SCAN", "program": "dft"}, "notes": ["The remaining notes are on the crystal's structure and ground state.", "r²SCAN puts the magnetic metals Cr, Fe and Co too low in energy beside many of their compounds, so one that has been made can seem unstable, most of all where that element is among its competing phases.", "r²SCAN can give a metal moments that are too large, or that the real one lacks, and can choose the wrong order."], "caution": "The crystal's structure or ground state is in some doubt; see the notes after the results.", "structure": {"cell": {"a": 5.815, "c": 3.302}, "sites": [["Ta", "4g", 0.1813, 0.6813, 0], ["Co", "2b", 0, 0, 0.5], ["B", "4h", 0.3908, 0.8908, 0.5]], "relaxed_in": "r²SCAN", "starting_structure": "a calculated one from the Alexandria database"}, "ground_state": {"method": "r²SCAN", "program": "dft", "energy_above_hull_meV_per_atom": 18, "magnetic_order": "antiferromagnetic", "kind_of_order_is_decided_in_this_method": false}, "notes_on_the_results": {"notes": ["The anisotropy is not settled, since the spins' response to spin–orbit coupling comes out unstable. An unstable response may be the method's fault, or the calculated collinear order may be no minimum.", "The remaining notes are on the crystal's structure and ground state.", "The magnetic order is undecided, since the lowest states are too close to rank with confidence."]}, "run_times": {"this_calculation": ["r²SCAN single point with force-theorem magnetic anisotropy, stopped by an error, 3 runs (20 atoms, 216 k-points, spin-polarised): 24 s to 1.8 min each on 16 vCPUs, summing to 2.7 min."]}}